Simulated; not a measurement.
{"formula": "Mg6RhPd2", "space_group": "P-3m1", "property": "plasma frequency and Fermi velocity", "method": {"name": "r²SCAN", "program": "The DFT code and BoltzTraP2 26.3.1", "known_error": "In our tests on 28 metals, its plasma frequencies missed the measured ones by 13% in the median and were mostly too high, most of all in the magnets Fe and FeSn, at 1.7 and 2.6 times the measured."}, "notes": ["BoltzTraP2 interpolated the bands from 429 irreducible k-points. The sums over the Fermi surface are at 300 K, without spin–orbit coupling. The plasma frequency is Drude's, unscreened. All electrons are taken to have one mean free path λ, which isn't calculated. Correlations that make electrons heavier are left out."], "values": {"plasma_frequency_eV": 5.53, "rms_fermi_velocity_1e5_m_per_s": 6.85, "resistivity_times_mean_free_path_1e-16_ohm_m2": 12.1, "lowest_plasma_frequency_eV": 5.17, "highest_plasma_frequency_eV": 5.7, "resistivity_times_mean_free_path_along_best_axis_1e-16_ohm_m2": 11.5, "resistivity_times_mean_free_path_along_worst_axis_1e-16_ohm_m2": 13.4}, "structure": {"cell": {"a": 4.567, "c": 8.527}, "sites": [["Mg", "2c", 0, 0, 0.2985], ["Mg", "2d", "1/3", "2/3", 0.087], ["Mg", "2d", "1/3", "2/3", 0.4376], ["Rh", "1a", 0, 0, 0], ["Pd", "2d", "1/3", "2/3", 0.7622]], "relaxed_in": "r²SCAN", "starting_structure": "a calculated one from the Alexandria database"}, "ground_state": {"method": "r²SCAN", "program": "dft", "energy_above_hull_meV_per_atom": 51, "magnetic_order": "none"}, "notes_on_the_results": {"notes": ["The plasma frequency is 5.70 eV in the ab plane and 5.17 along c, with a root mean square of 5.53. On their own k-mesh, these sums have 0.43 states per eV and atom at the Fermi level.", "The resistivity times λ is 11.5 × 10⁻¹⁶ Ω m² in the ab plane and 13.4 along c, with a harmonic mean of 12.1."]}, "run_times": {"this_property": ["r²SCAN single point with band energies (9 atoms, 375 k-points, bands at 69 k-points): 18 s on 4 vCPUs (AMD EPYC).", "r²SCAN single point with band energies, 4 runs (9 atoms, 375 k-points): from 9 s (bands at 192 k-points) to 18 s (bands at 320 k-points) on 16 vCPUs (AMD EPYC), summing to 49 s.", "BoltzTraP2, band interpolation and Boltzmann transport, 3 runs (9 atoms, 6 bands): from 13 s (429 irreducible k-points) to 16 s (192 irreducible k-points) on 4 vCPUs (Intel Xeon), summing to 44 s.", "Together these used 17 vCPU-minutes."]}}